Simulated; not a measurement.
{"formula": "Zn4Si2O7(OH)2·H2O", "space_group": "Imm2", "property": "effective masses", "method": {"name": "r²SCAN without spin–orbit coupling or phonons, as the bare bands' conductivity masses, averaged over each edge's carriers at 300 K", "program": "The DFT code and BoltzTraP2 26.3.1", "known_error": "We have no test on bands as narrow as its holes', whose masses depend strongly on the functional, and whose real carriers often hop as small polarons, while in our tests the electrons' masses of 12 semiconductors were 8% off HSE06's."}, "notes": ["A carrier's mass is the harmonic mean over directions.", "The distance to the next band is the least at one k-point, among the states within 0.1 eV of the edge.", "Coordinates of k are in the reciprocal axes of the conventional cell.", "The remaining notes are on the crystal's structure and ground state.", "The gap in r²SCAN is typically 20 to 30% too narrow, by our tests."], "structure": {"cell": {"a": 8.423, "b": 10.719, "c": 5.089}, "sites": [["Zn", "8e", 0.2029, 0.1623, 0], ["H", "4c", 0.3778, 0, 0.1736], ["H", "4c", 0.411, 0, 0.6481], ["Si", "4d", 0, 0.1465, 0.507], ["O", "2a", 0, 0, 0.5937], ["O", "2b", 0, 0.5, 0.027], ["O", "4c", 0.3041, 0, 0.0277], ["O", "4d", 0, 0.165, 0.1911], ["O", "8e", 0.16, 0.2061, 0.6343]], "relaxed_in": "r²SCAN", "starting_structure": "a calculated one from the Materials Project"}, "values": {"electron_mass_mₑ": 0.43, "electron_masses_by_direction_mₑ": {"along c": 0.42, "along a": 0.44, "along b": 0.44}, "electron_density_of_states_mass_mₑ": 0.43, "effective_density_of_conduction_states_at_300_K_per_cm3": 7e+18, "conduction_bottom_at": "Γ", "distance_to_the_next_conduction_band_eV": 3.45, "hole_mass_mₑ": 4.9, "hole_masses_by_direction_mₑ": {"along c": 4.4, "along a": 4.5, "along b": 6.2}, "hole_density_of_states_mass_mₑ": 7.8, "effective_density_of_valence_states_at_300_K_per_cm3": 5.4e+20, "valence_top_at": "near k = (0, 0.86, 0.4)", "distance_to_the_next_valence_band_eV": 0.06}, "ground_state": {"method": "r²SCAN", "program": "dft", "energy_above_hull_meV_per_atom": 14, "magnetic_order": "none"}, "notes_on_the_results": {"notes": ["The remaining notes are on the crystal's structure and ground state.", "The crystal's relaxation began in space group Pnn2 with 40 atoms in the primitive cell, and ended within 0.03 Å of the higher symmetry of space group Imm2."]}, "run_times": {"this_property": ["r²SCAN single point with band energies, 5 runs (20 atoms, 45 k-points): from 9 s (bands at 54 k-points) to 36 s (bands at 320 k-points) on 16 vCPUs (AMD EPYC), summing to 95 s.", "r²SCAN single point with band energies, 2 runs (20 atoms, 45 k-points): 7 s (bands at 1 k-point) and 9 s (bands at 4 k-points) on 4 vCPUs (AMD EPYC).", "BoltzTraP2, band interpolation and Boltzmann transport (20 atoms, 5 bands, 408 irreducible k-points): 17 s on 4 vCPUs (AMD EPYC).", "Together these used 28 vCPU-minutes."]}}